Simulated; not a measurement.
{"formula": "HfNi4As2", "space_group": "P4_2/mnm", "property": "a calculation that gave no result", "of": {"calculation": "the Boltzmann equation for a metal", "settings": {"spin-orbit": true, "functional": "PBEsol"}}, "method": {"name": "An attempt at harmonic phonons and their coupling to the electrons by linear response in PBEsol, with spin–orbit coupling, and then at the Boltzmann equation", "program": "dft"}, "structure": {"cell": {"a": 7.003, "c": 3.716}, "sites": [["Hf", "2a", 0, 0, 0], ["Ni", "8i", 0.1564, 0.5899, 0], ["As", "4f", 0.2833, 0.2833, 0]], "relaxed_in": "r²SCAN", "starting_structure": "a calculated one from the Materials Project"}, "ground_state": {"method": "r²SCAN", "program": "dft", "energy_above_hull_meV_per_atom": 12, "magnetic_order": "none"}, "notes_on_the_results": {"notes": ["It was stopped before it finished."]}, "run_times": {"this_calculation": ["PBEsol single point, 2 runs (14 atoms): 8 s (48 k-points) and 27 s (450 k-points) on 4 vCPUs (Intel Xeon).", "PBEsol relaxation (14 atoms, 216 k-points, 6 steps): 31 s on 4 vCPUs (Intel Xeon).", "PBEsol+SOC DFPT electron–phonon coupling with its ground state, Boltzmann resistivity and Eliashberg equations, out of memory (14 atoms, 216 k-points, 8-point q-mesh): 4.6 h on 60 vCPUs (Intel Xeon).", "PBEsol+SOC DFPT electron–phonon coupling with its ground state, Boltzmann resistivity and Eliashberg equations, unfinished (14 atoms, 216 k-points, 8-point q-mesh): 20 h on 60 vCPUs (Intel Xeon).", "Together these used 1477 vCPU-hours."]}}